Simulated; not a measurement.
{"formula": "YMg6Zr", "space_group": "P4/mmm", "property": "plasma frequency and Fermi velocity", "method": {"name": "r²SCAN", "program": "The DFT code and BoltzTraP2 26.3.1", "known_error": "In our tests on 28 metals, its plasma frequencies missed the measured ones by 13% in the median and were mostly too high, most of all in the magnets Fe and FeSn, at 1.7 and 2.6 times the measured."}, "notes": ["BoltzTraP2 interpolated the bands from 366 irreducible k-points. The sums over the Fermi surface are at 300 K, without spin–orbit coupling. The plasma frequency is Drude's, unscreened. All electrons are taken to have one mean free path λ, which isn't calculated. Correlations that make electrons heavier are left out.", "These are the figures of the magnetic order that is given, and can change much with that order.", "The remaining notes are on the crystal's structure and ground state.", "r²SCAN can give a metal moments that are too large, or that the real one lacks, and can choose the wrong order."], "caution": "The crystal's structure or ground state is in some doubt; see the notes after the results.", "values": {"plasma_frequency_eV": 2.97, "rms_fermi_velocity_1e5_m_per_s": 5.68, "resistivity_times_mean_free_path_1e-16_ohm_m2": 33.7, "lowest_plasma_frequency_eV": 2.94, "highest_plasma_frequency_eV": 3.05, "resistivity_times_mean_free_path_along_best_axis_1e-16_ohm_m2": 33.1, "resistivity_times_mean_free_path_along_worst_axis_1e-16_ohm_m2": 34.9}, "structure": {"cell": {"a": 4.598, "c": 8.966}, "sites": [["Y", "1a", 0, 0, 0], ["Mg", "1c", 0.5, 0.5, 0], ["Mg", "1d", 0.5, 0.5, 0.5], ["Mg", "4i", 0, 0.5, 0.2594], ["Zr", "1b", 0, 0, 0.5]], "relaxed_in": "r²SCAN", "starting_structure": "a calculated one from the Alexandria database"}, "ground_state": {"method": "r²SCAN", "program": "dft", "energy_above_hull_meV_per_atom": 21, "magnetic_order": "antiferromagnetic"}, "notes_on_the_results": {"notes": ["The plasma frequency is 2.94 eV in the ab plane and 3.05 along c, with a root mean square of 2.97. On their own k-mesh, these sums have 0.25 states per eV and atom at the Fermi level.", "The resistivity times λ is 33.1 × 10⁻¹⁶ Ω m² in the ab plane and 34.9 along c, with a harmonic mean of 33.7.", "The remaining notes are on the crystal's structure and ground state.", "Learned potentials relaxed some other structures of this formula and put them higher, and DFT didn't calculate them, so one may still be lower."]}, "run_times": {"this_property": ["r²SCAN single point with band energies, 7 runs (16 atoms, 256 k-points, spin-polarised): from 19 s (bands at 63 k-points) to 49 s (bands at 320 k-points) on 16 vCPUs (AMD EPYC), summing to 4.5 min.", "BoltzTraP2, band interpolation and Boltzmann transport, 4 runs (16 atoms): from 3 s (10 bands, 30 irreducible k-points) to 5 s (12 bands, 366 irreducible k-points) on 4 vCPUs (AMD EPYC), summing to 17 s.", "Together these used 72 vCPU-minutes."]}}